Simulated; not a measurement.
{"formula": "Ca(HF2)2", "space_group": "Fddd", "property": "electric field gradients and quadrupole couplings", "method": {"name": "r²SCAN", "program": "dft", "known_error": "In our tests on 74 crystals, 83 quadrupole couplings of various elements lay typically 10% from the measured ones, and within 25% four times in five, though small ones can be far off."}, "notes": ["The gradients are for atoms at rest. Vzz is the tensor's principal value of largest size. A coupling is the size of eQVzz/h, for the isotope's tabulated quadrupole moment Q (Stone, IAEA, INDC(NDS)-0833, 2021).", "Our tests had no ²H.", "The remaining notes are on the crystal's structure and ground state.", "The gap of a halide in r²SCAN is typically 25 to 35% too narrow, by our tests."], "structure": {"origin_choice": 2, "cell": {"a": 5.543, "b": 10.102, "c": 10.517}, "sites": [["Ca", "8a", 0.125, 0.125, 0.125], ["H", "16g", 0.125, 0.125, 0.5053], ["F", "32h", 0.0359, 0.3054, 0.9932]], "relaxed_in": "r²SCAN", "starting_structure": "a calculated one from the Materials Project"}, "values": {"sites": {"Ca": {"Vzz_1e21_V_per_m2": 0.84, "asymmetry": 0.4, "Vzz_axis": "along c", "isotope": "43Ca", "quadrupole_coupling_size_MHz": 0.832, "highest_NQR_line_MHz": 0.175}, "H": {"Vzz_1e21_V_per_m2": 0.87, "asymmetry": 0.0, "isotope": "2H", "quadrupole_coupling_size_MHz": 0.06, "highest_NQR_line_MHz": 0.045}, "F": {"Vzz_1e21_V_per_m2": 10.6, "asymmetry": 0.37}}}, "ground_state": {"method": "r²SCAN", "program": "dft", "energy_above_hull_meV_per_atom": 0, "magnetic_order": "none"}, "run_times": {"this_property": ["r²SCAN single point with electric field gradients (14 atoms, 256 k-points): 7 s on 4 vCPUs (AMD EPYC)."]}}